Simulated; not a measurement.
{"series": "exchange with a surface group, as the reaction changes (crystal: InN; face: (0001); cover of the other sites: H; at a surface In atom, with one top atom in four uncovered)", "what_changes": "the reaction", "about": "These values are gathered from the members' own records, and the series may have further members that aren't given here. A pair of members is compared in the methods that have both. The methods disagree on it if two put it in opposite orders, each by more than any stated margin, and it's otherwise too close to tell if one is within that margin. Signs are counted likewise. A percentage is null where the mean size is within the margin. Agreement between methods doesn't show that they're right.", "quantities": [{"quantity": "the barrier from the lowest earlier minimum on the surface to the saddle, in eV", "methods_and_checks": ["Plane-wave PAW DFT on slabs in the DFT code, with no zero-point terms. A learned potential proposed the structures, r²SCAN+rVV10 converged them, and any other method is a single point on those. This sort of step hasn't been checked against measurements. Where 17 of our saddles' energies from the gas were set against experiments, mostly for small molecules on silicon and metals, r²SCAN+rVV10 was off by 0.38 eV on average (70% of their mean size), and too low in 16. On the same structures the error was 0.30 eV (55%) in rev-vdW-DF2, 0.28 eV (51%) in RPBE. RPBE has no dispersion term, so can put a state that dispersion binds, as it does a large adsorbed molecule, far too high. The methods' agreement is therefore also counted without it."], "members": [{"member": "Al(CH₃)₃(g) + H* → Al(CH₃)₂* + CH₄(g)", "note": "Its own record lists a doubt. It counts from the gas bound at another site. One of its states has partly filled levels, and so no true spin state.", "r²SCAN+rVV10": 1.14, "HSE06-D3(BJ)": 1.26, "rev-vdW-DF2": 1.0, "RPBE": 1.05}, {"member": "AlCl₃(g) + H* → AlCl₂* + HCl(g)", "r²SCAN+rVV10": 1.7, "HSE06-D3(BJ)": 1.68, "rev-vdW-DF2": 1.59, "RPBE": 1.64}, {"member": "B(C₂H₅)₃(g) + H* → B(C₂H₅)₂* + C₂H₆(g)", "r²SCAN+rVV10": 0.88, "HSE06-D3(BJ)": 0.92, "rev-vdW-DF2": 0.82, "RPBE": 0.9}, {"member": "Ga(CH₃)₃(g) + H* → Ga(CH₃)₂* + CH₄(g)", "note": "Its own record lists a doubt. It counts from the gas bound at another site.", "r²SCAN+rVV10": 1.2, "HSE06-D3(BJ)": 1.27, "rev-vdW-DF2": 1.11, "RPBE": 1.22}, {"member": "Ga(C₂H₅)₃(g) + H* → Ga(C₂H₅)₂* + C₂H₆(g)", "r²SCAN+rVV10": 1.13, "HSE06-D3(BJ)": 1.22, "rev-vdW-DF2": 1.05, "RPBE": 1.18}, {"member": "GaCl₃(g) + H* → GaCl₂* + HCl(g)", "note": "No path was found."}, {"member": "GeH₄(g) + H* → GeH₃* + H₂(g)", "r²SCAN+rVV10": 0.76, "HSE06-D3(BJ)": 0.83, "rev-vdW-DF2": 0.75, "RPBE": 0.9, "ωB97M-V": 1.14}, {"member": "In(CH₃)₃(g) + H* → In(CH₃)₂* + CH₄(g)", "note": "Other bonds changed too, so its value isn't this step's."}, {"member": "Mg(C₅H₅)₂(g) + H* → MgC₅H₅* + C₅H₆(g)", "r²SCAN+rVV10": 1.27, "HSE06-D3(BJ)": 1.37, "rev-vdW-DF2": 1.1, "RPBE": 1.52}, {"member": "SiH₂Cl₂(g) + H* → SiH₂Cl* + HCl(g)", "note": "Other bonds changed too, so its value isn't this step's."}, {"member": "SiH₄(g) + H* → SiH₃* + H₂(g)", "note": "Only a part of the step has a saddle."}, {"member": "Zn(C₂H₅)₂(g) + H* → ZnC₂H₅* + C₂H₆(g)", "note": "No path was found."}], "agreement": {"margin": 0.03, "all methods but RPBE": {"on_each_member's_sign": {"agree": 7, "disagree": 0}, "on_each_pair's_order": {"agree": 18, "disagree": 1, "too_close_to_tell": 2}}, "all methods": {"on_each_member's_sign": {"agree": 7, "disagree": 0}, "on_each_pair's_order": {"agree": 17, "disagree": 1, "too_close_to_tell": 3}}, "HSE06-D3(BJ) against r²SCAN+rVV10": {"on_each_member's_sign": {"agree": 7, "disagree": 0}, "on_each_pair's_order": {"agree": 19, "disagree": 0, "too_close_to_tell": 2}, "mean_difference": 0.0671, "mean_absolute_difference_as_percent_of_the_mean_size": 6.3, "mean_absolute_difference_in_changes_between_members_as_percent_of_their_mean_size": 15.3}, "rev-vdW-DF2 against r²SCAN+rVV10": {"on_each_member's_sign": {"agree": 7, "disagree": 0}, "on_each_pair's_order": {"agree": 19, "disagree": 0, "too_close_to_tell": 2}, "mean_difference": -0.0943, "mean_absolute_difference_as_percent_of_the_mean_size": 8.2, "mean_absolute_difference_in_changes_between_members_as_percent_of_their_mean_size": 18.3}, "RPBE against r²SCAN+rVV10": {"on_each_member's_sign": {"agree": 7, "disagree": 0}, "on_each_pair's_order": {"agree": 19, "disagree": 0, "too_close_to_tell": 2}, "mean_difference": 0.0471, "mean_absolute_difference_as_percent_of_the_mean_size": 7.8, "mean_absolute_difference_in_changes_between_members_as_percent_of_their_mean_size": 39.5}}}, {"quantity": "the largest rise on the whole way from the reactants to the products, any desorption included, in eV", "methods_and_checks": ["Plane-wave PAW DFT on slabs in the DFT code, with no zero-point terms. A learned potential proposed the structures, r²SCAN+rVV10 converged them, and any other method is a single point on those. This sort of step hasn't been checked against measurements. Where 17 of our saddles' energies from the gas were set against experiments, mostly for small molecules on silicon and metals, r²SCAN+rVV10 was off by 0.38 eV on average (70% of their mean size), and too low in 16. On the same structures the error was 0.30 eV (55%) in rev-vdW-DF2, 0.28 eV (51%) in RPBE. RPBE has no dispersion term, so can put a state that dispersion binds, as it does a large adsorbed molecule, far too high. The methods' agreement is therefore also counted without it."], "members": [{"member": "Al(CH₃)₃(g) + H* → Al(CH₃)₂* + CH₄(g)", "note": "Its own record lists a doubt. It counts from the gas bound at another site. One of its states has partly filled levels, and so no true spin state.", "r²SCAN+rVV10": 1.14, "HSE06-D3(BJ)": 1.26, "rev-vdW-DF2": 1.0, "RPBE": 1.05}, {"member": "AlCl₃(g) + H* → AlCl₂* + HCl(g)", "r²SCAN+rVV10": 1.7, "HSE06-D3(BJ)": 1.68, "rev-vdW-DF2": 1.59, "RPBE": 1.64}, {"member": "B(C₂H₅)₃(g) + H* → B(C₂H₅)₂* + C₂H₆(g)", "r²SCAN+rVV10": 0.88, "HSE06-D3(BJ)": 0.92, "rev-vdW-DF2": 0.82, "RPBE": 1.41}, {"member": "Ga(CH₃)₃(g) + H* → Ga(CH₃)₂* + CH₄(g)", "note": "Its own record lists a doubt. It counts from the gas bound at another site.", "r²SCAN+rVV10": 1.2, "HSE06-D3(BJ)": 1.27, "rev-vdW-DF2": 1.11, "RPBE": 1.22}, {"member": "Ga(C₂H₅)₃(g) + H* → Ga(C₂H₅)₂* + C₂H₆(g)", "r²SCAN+rVV10": 1.13, "HSE06-D3(BJ)": 1.22, "rev-vdW-DF2": 1.05, "RPBE": 1.24}, {"member": "GaCl₃(g) + H* → GaCl₂* + HCl(g)", "note": "No path was found."}, {"member": "GeH₄(g) + H* → GeH₃* + H₂(g)", "r²SCAN+rVV10": 0.76, "HSE06-D3(BJ)": 0.83, "rev-vdW-DF2": 0.75, "RPBE": 0.9, "ωB97M-V": 1.14}, {"member": "In(CH₃)₃(g) + H* → In(CH₃)₂* + CH₄(g)", "note": "Other bonds changed too, so its value isn't this step's."}, {"member": "Mg(C₅H₅)₂(g) + H* → MgC₅H₅* + C₅H₆(g)", "r²SCAN+rVV10": 1.27, "HSE06-D3(BJ)": 1.37, "rev-vdW-DF2": 1.1, "RPBE": 1.63}, {"member": "SiH₂Cl₂(g) + H* → SiH₂Cl* + HCl(g)", "note": "Other bonds changed too, so its value isn't this step's."}, {"member": "SiH₄(g) + H* → SiH₃* + H₂(g)", "note": "Its own record lists a doubt. One of its bonds parts where no saddle was located, so its value may be too low.", "r²SCAN+rVV10": 0.89, "HSE06-D3(BJ)": 0.96, "rev-vdW-DF2": 0.89, "RPBE": 1.01, "ωB97M-V": 1.3}, {"member": "Zn(C₂H₅)₂(g) + H* → ZnC₂H₅* + C₂H₆(g)", "note": "No path was found."}], "agreement": {"margin": 0.03, "all methods but RPBE": {"on_each_member's_sign": {"agree": 8, "disagree": 0}, "on_each_pair's_order": {"agree": 24, "disagree": 1, "too_close_to_tell": 3}}, "all methods": {"on_each_member's_sign": {"agree": 8, "disagree": 0}, "on_each_pair's_order": {"agree": 19, "disagree": 5, "too_close_to_tell": 4}}, "HSE06-D3(BJ) against r²SCAN+rVV10": {"on_each_member's_sign": {"agree": 8, "disagree": 0}, "on_each_pair's_order": {"agree": 25, "disagree": 0, "too_close_to_tell": 3}, "mean_difference": 0.0675, "mean_absolute_difference_as_percent_of_the_mean_size": 6.5, "mean_absolute_difference_in_changes_between_members_as_percent_of_their_mean_size": 14.1}, "rev-vdW-DF2 against r²SCAN+rVV10": {"on_each_member's_sign": {"agree": 8, "disagree": 0}, "on_each_pair's_order": {"agree": 25, "disagree": 0, "too_close_to_tell": 3}, "mean_difference": -0.0825, "mean_absolute_difference_as_percent_of_the_mean_size": 7.4, "mean_absolute_difference_in_changes_between_members_as_percent_of_their_mean_size": 21.1}, "ωB97M-V against r²SCAN+rVV10": {"on_each_member's_sign": {"agree": 2, "disagree": 0}, "on_each_pair's_order": {"agree": 1, "disagree": 0}, "mean_difference": 0.395, "mean_absolute_difference_as_percent_of_the_mean_size": 47.9, "mean_absolute_difference_in_changes_between_members_as_percent_of_their_mean_size": 23.1}, "RPBE against r²SCAN+rVV10": {"on_each_member's_sign": {"agree": 8, "disagree": 0}, "on_each_pair's_order": {"agree": 21, "disagree": 3, "too_close_to_tell": 4}, "mean_difference": 0.141, "mean_absolute_difference_as_percent_of_the_mean_size": 15.9, "mean_absolute_difference_in_changes_between_members_as_percent_of_their_mean_size": 71.9}}}, {"quantity": "the saddle's energy from the gas, in eV", "methods_and_checks": ["Plane-wave PAW DFT on slabs in the DFT code, with no zero-point terms. A learned potential proposed the structures, r²SCAN+rVV10 converged them, and any other method is a single point on those. This sort of step hasn't been checked against measurements. Where 17 of our saddles' energies from the gas were set against experiments, mostly for small molecules on silicon and metals, r²SCAN+rVV10 was off by 0.38 eV on average (70% of their mean size), and too low in 16. On the same structures the error was 0.30 eV (55%) in rev-vdW-DF2, 0.28 eV (51%) in RPBE. RPBE has no dispersion term, so can put a state that dispersion binds, as it does a large adsorbed molecule, far too high. The methods' agreement is therefore also counted without it."], "members": [{"member": "Al(CH₃)₃(g) + H* → Al(CH₃)₂* + CH₄(g)", "note": "Its own record lists a doubt. One of its states has partly filled levels, and so no true spin state.", "r²SCAN+rVV10": -0.07, "HSE06-D3(BJ)": -0.07, "rev-vdW-DF2": 0.02, "RPBE": 0.89}, {"member": "AlCl₃(g) + H* → AlCl₂* + HCl(g)", "r²SCAN+rVV10": 0.02, "HSE06-D3(BJ)": -0.19, "rev-vdW-DF2": 0.11, "RPBE": 0.91}, {"member": "B(C₂H₅)₃(g) + H* → B(C₂H₅)₂* + C₂H₆(g)", "r²SCAN+rVV10": 0.16, "HSE06-D3(BJ)": 0.04, "rev-vdW-DF2": 0.23, "RPBE": 1.41}, {"member": "Ga(CH₃)₃(g) + H* → Ga(CH₃)₂* + CH₄(g)", "note": "Its own record lists a doubt.", "r²SCAN+rVV10": 0.13, "HSE06-D3(BJ)": 0.11, "rev-vdW-DF2": 0.27, "RPBE": 1.22}, {"member": "Ga(C₂H₅)₃(g) + H* → Ga(C₂H₅)₂* + C₂H₆(g)", "r²SCAN+rVV10": -0.17, "HSE06-D3(BJ)": -0.23, "rev-vdW-DF2": -0.02, "RPBE": 1.24}, {"member": "GaCl₃(g) + H* → GaCl₂* + HCl(g)", "note": "No path was found."}, {"member": "GeH₄(g) + H* → GeH₃* + H₂(g)", "r²SCAN+rVV10": 0.22, "HSE06-D3(BJ)": 0.19, "rev-vdW-DF2": 0.28, "RPBE": 0.85, "ωB97M-V": 0.56}, {"member": "In(CH₃)₃(g) + H* → In(CH₃)₂* + CH₄(g)", "note": "Its own record lists a doubt. One of its states has partly filled levels, and so no true spin state.", "r²SCAN+rVV10": -0.05, "HSE06-D3(BJ)": -0.02, "rev-vdW-DF2": 0.07, "RPBE": 1.02}, {"member": "Mg(C₅H₅)₂(g) + H* → MgC₅H₅* + C₅H₆(g)", "r²SCAN+rVV10": 0.09, "HSE06-D3(BJ)": -0.19, "rev-vdW-DF2": 0.12, "RPBE": 1.63}, {"member": "SiH₂Cl₂(g) + H* → SiH₂Cl* + HCl(g)", "note": "Its own record lists a doubt. Its largest rise ends at a product far above its lowest. Its barrier is out of a deeper well, in which a ligand has passed to the surface.", "r²SCAN+rVV10": 0.1, "HSE06-D3(BJ)": -0.04, "rev-vdW-DF2": 0.19, "RPBE": 1.0, "ωB97M-V": 0.32}, {"member": "SiH₄(g) + H* → SiH₃* + H₂(g)", "note": "Only a part of the step has a saddle."}, {"member": "Zn(C₂H₅)₂(g) + H* → ZnC₂H₅* + C₂H₆(g)", "note": "No path was found."}], "agreement": {"margin": 0.03, "all methods but RPBE": {"on_each_member's_sign": {"agree": 3, "disagree": 4, "too_close_to_tell": 2}, "on_each_pair's_order": {"agree": 24, "disagree": 4, "too_close_to_tell": 8}}, "all methods": {"on_each_member's_sign": {"agree": 3, "disagree": 6}, "on_each_pair's_order": {"agree": 10, "disagree": 20, "too_close_to_tell": 6}}, "HSE06-D3(BJ) against r²SCAN+rVV10": {"on_each_member's_sign": {"agree": 5, "disagree": 2, "too_close_to_tell": 2}, "on_each_pair's_order": {"agree": 25, "disagree": 4, "too_close_to_tell": 7}, "mean_difference": -0.0922, "mean_absolute_difference_as_percent_of_the_mean_size": 88.1, "mean_absolute_difference_in_changes_between_members_as_percent_of_their_mean_size": 81.8}, "rev-vdW-DF2 against r²SCAN+rVV10": {"on_each_member's_sign": {"agree": 5, "disagree": 1, "too_close_to_tell": 3}, "on_each_pair's_order": {"agree": 30, "disagree": 0, "too_close_to_tell": 6}, "mean_difference": 0.0933, "mean_absolute_difference_as_percent_of_the_mean_size": 83.2, "mean_absolute_difference_in_changes_between_members_as_percent_of_their_mean_size": 30.5}, "ωB97M-V against r²SCAN+rVV10": {"on_each_member's_sign": {"agree": 2, "disagree": 0}, "on_each_pair's_order": {"agree": 1, "disagree": 0}, "mean_difference": 0.28, "mean_absolute_difference_as_percent_of_the_mean_size": 175.0, "mean_absolute_difference_in_changes_between_members_as_percent_of_their_mean_size": 100.0}, "RPBE against r²SCAN+rVV10": {"on_each_member's_sign": {"agree": 5, "disagree": 3, "too_close_to_tell": 1}, "on_each_pair's_order": {"agree": 14, "disagree": 15, "too_close_to_tell": 7}, "mean_difference": 1.08, "mean_absolute_difference_as_percent_of_the_mean_size": 964.4, "mean_absolute_difference_in_changes_between_members_as_percent_of_their_mean_size": 224.2}}}, {"quantity": "the adsorption energy, in eV", "methods_and_checks": ["Plane-wave PAW DFT on slabs in the DFT code, with no zero-point terms. A learned potential proposed the structures, r²SCAN+rVV10 converged them, and any other method is a single point on those. This sort of step hasn't been checked against measurements. Where 17 of our saddles' energies from the gas were set against experiments, mostly for small molecules on silicon and metals, r²SCAN+rVV10 was off by 0.38 eV on average (70% of their mean size), and too low in 16. On the same structures the error was 0.30 eV (55%) in rev-vdW-DF2, 0.28 eV (51%) in RPBE. RPBE has no dispersion term, so can put a state that dispersion binds, as it does a large adsorbed molecule, far too high. The methods' agreement is therefore also counted without it."], "members": [{"member": "Al(CH₃)₃(g) + H* → Al(CH₃)₂* + CH₄(g)", "note": "Its own record lists a doubt. One of its states has partly filled levels, and so no true spin state.", "r²SCAN+rVV10": -1.21, "HSE06-D3(BJ)": -1.33, "rev-vdW-DF2": -0.99, "RPBE": -0.16}, {"member": "AlCl₃(g) + H* → AlCl₂* + HCl(g)", "r²SCAN+rVV10": -1.69, "HSE06-D3(BJ)": -1.87, "rev-vdW-DF2": -1.47, "RPBE": -0.73}, {"member": "B(C₂H₅)₃(g) + H* → B(C₂H₅)₂* + C₂H₆(g)", "r²SCAN+rVV10": -0.72, "HSE06-D3(BJ)": -0.88, "rev-vdW-DF2": -0.59, "RPBE": 0.51}, {"member": "Ga(CH₃)₃(g) + H* → Ga(CH₃)₂* + CH₄(g)", "note": "Its own record lists a doubt.", "r²SCAN+rVV10": -1.06, "HSE06-D3(BJ)": -1.16, "rev-vdW-DF2": -0.85, "RPBE": 0.0}, {"member": "Ga(C₂H₅)₃(g) + H* → Ga(C₂H₅)₂* + C₂H₆(g)", "r²SCAN+rVV10": -1.29, "HSE06-D3(BJ)": -1.44, "rev-vdW-DF2": -1.08, "RPBE": 0.06}, {"member": "GaCl₃(g) + H* → GaCl₂* + HCl(g)", "note": "Its own record lists a doubt. A deeper minimum, in which a bond had already parted, isn't counted.", "r²SCAN+rVV10": -1.73, "HSE06-D3(BJ)": -1.87, "rev-vdW-DF2": -1.49, "RPBE": -0.71, "ωB97M-V": -1.68}, {"member": "GeH₄(g) + H* → GeH₃* + H₂(g)", "r²SCAN+rVV10": -0.55, "HSE06-D3(BJ)": -0.65, "rev-vdW-DF2": -0.47, "RPBE": -0.05, "ωB97M-V": -0.58}, {"member": "Mg(C₅H₅)₂(g) + H* → MgC₅H₅* + C₅H₆(g)", "r²SCAN+rVV10": -1.12, "HSE06-D3(BJ)": -1.27, "rev-vdW-DF2": -0.92, "RPBE": 0.11}, {"member": "SiH₂Cl₂(g) + H* → SiH₂Cl* + HCl(g)", "note": "Its own record lists a doubt. Its largest rise ends at a product far above its lowest. Its barrier is out of a deeper well, in which a ligand has passed to the surface.", "r²SCAN+rVV10": -0.66, "HSE06-D3(BJ)": -0.79, "rev-vdW-DF2": -0.55, "RPBE": 0.05, "ωB97M-V": -0.76}, {"member": "SiH₄(g) + H* → SiH₃* + H₂(g)", "note": "Its own record lists a doubt.", "r²SCAN+rVV10": -0.5, "HSE06-D3(BJ)": -0.6, "rev-vdW-DF2": -0.44, "RPBE": -0.03, "ωB97M-V": -0.55}, {"member": "Zn(C₂H₅)₂(g) + H* → ZnC₂H₅* + C₂H₆(g)", "r²SCAN+rVV10": -1.18, "HSE06-D3(BJ)": -1.27, "rev-vdW-DF2": -0.89, "RPBE": 0.07}], "agreement": {"margin": 0.03, "all methods but RPBE": {"on_each_member's_sign": {"agree": 11, "disagree": 0}, "on_each_pair's_order": {"agree": 51, "disagree": 0, "too_close_to_tell": 4}}, "all methods": {"on_each_member's_sign": {"agree": 4, "disagree": 5, "too_close_to_tell": 2}, "on_each_pair's_order": {"agree": 30, "disagree": 17, "too_close_to_tell": 8}}, "HSE06-D3(BJ) against r²SCAN+rVV10": {"on_each_member's_sign": {"agree": 11, "disagree": 0}, "on_each_pair's_order": {"agree": 52, "disagree": 0, "too_close_to_tell": 3}, "mean_difference": -0.129, "mean_absolute_difference_as_percent_of_the_mean_size": 12.1, "mean_absolute_difference_in_changes_between_members_as_percent_of_their_mean_size": 7.0}, "rev-vdW-DF2 against r²SCAN+rVV10": {"on_each_member's_sign": {"agree": 11, "disagree": 0}, "on_each_pair's_order": {"agree": 51, "disagree": 0, "too_close_to_tell": 4}, "mean_difference": 0.179, "mean_absolute_difference_as_percent_of_the_mean_size": 16.8, "mean_absolute_difference_in_changes_between_members_as_percent_of_their_mean_size": 16.9}, "ωB97M-V against r²SCAN+rVV10": {"on_each_member's_sign": {"agree": 4, "disagree": 0}, "on_each_pair's_order": {"agree": 5, "disagree": 0, "too_close_to_tell": 1}, "mean_difference": -0.0325, "mean_absolute_difference_as_percent_of_the_mean_size": 6.7, "mean_absolute_difference_in_changes_between_members_as_percent_of_their_mean_size": 12.4}, "RPBE against r²SCAN+rVV10": {"on_each_member's_sign": {"agree": 4, "disagree": 5, "too_close_to_tell": 2}, "on_each_pair's_order": {"agree": 31, "disagree": 17, "too_close_to_tell": 7}, "mean_difference": 0.985, "mean_absolute_difference_as_percent_of_the_mean_size": 92.5, "mean_absolute_difference_in_changes_between_members_as_percent_of_their_mean_size": 69.6}}}, {"quantity": "the reaction energy, in eV", "methods_and_checks": ["Plane-wave PAW DFT on slabs in the DFT code, with no zero-point terms. A learned potential proposed the structures, r²SCAN+rVV10 converged them, and any other method is a single point on those. This sort of step hasn't been checked against measurements. Where 17 of our saddles' energies from the gas were set against experiments, mostly for small molecules on silicon and metals, r²SCAN+rVV10 was off by 0.38 eV on average (70% of their mean size), and too low in 16. On the same structures the error was 0.30 eV (55%) in rev-vdW-DF2, 0.28 eV (51%) in RPBE. RPBE has no dispersion term, so can put a state that dispersion binds, as it does a large adsorbed molecule, far too high. The methods' agreement is therefore also counted without it."], "members": [{"member": "Al(CH₃)₃(g) + H* → Al(CH₃)₂* + CH₄(g)", "note": "Other bonds changed too, so its value isn't this step's."}, {"member": "AlCl₃(g) + H* → AlCl₂* + HCl(g)", "r²SCAN+rVV10": -0.25, "HSE06-D3(BJ)": -0.5, "rev-vdW-DF2": -0.21, "RPBE": 0.25}, {"member": "B(C₂H₅)₃(g) + H* → B(C₂H₅)₂* + C₂H₆(g)", "r²SCAN+rVV10": -0.62, "HSE06-D3(BJ)": -0.69, "rev-vdW-DF2": -0.61, "RPBE": -0.1}, {"member": "Ga(CH₃)₃(g) + H* → Ga(CH₃)₂* + CH₄(g)", "note": "Its own record lists a doubt.", "r²SCAN+rVV10": -1.62, "HSE06-D3(BJ)": -1.69, "rev-vdW-DF2": -1.48, "RPBE": -0.92}, {"member": "Ga(C₂H₅)₃(g) + H* → Ga(C₂H₅)₂* + C₂H₆(g)", "r²SCAN+rVV10": -1.88, "HSE06-D3(BJ)": -1.99, "rev-vdW-DF2": -1.73, "RPBE": -1.08}, {"member": "GaCl₃(g) + H* → GaCl₂* + HCl(g)", "note": "Its own record lists a doubt. A deeper minimum, in which a bond had already parted, isn't counted.", "r²SCAN+rVV10": -1.15, "HSE06-D3(BJ)": -1.32, "rev-vdW-DF2": -1.06, "RPBE": -0.52, "ωB97M-V": -1.1}, {"member": "GeH₄(g) + H* → GeH₃* + H₂(g)", "r²SCAN+rVV10": -0.64, "HSE06-D3(BJ)": -0.73, "rev-vdW-DF2": -0.62, "RPBE": -0.24, "ωB97M-V": -0.61}, {"member": "In(CH₃)₃(g) + H* → In(CH₃)₂* + CH₄(g)", "note": "Other bonds changed too, so its value isn't this step's."}, {"member": "Mg(C₅H₅)₂(g) + H* → MgC₅H₅* + C₅H₆(g)", "r²SCAN+rVV10": 0.06, "HSE06-D3(BJ)": -0.23, "rev-vdW-DF2": -0.05, "RPBE": 0.49}, {"member": "SiH₂Cl₂(g) + H* → SiH₂Cl* + HCl(g)", "note": "Its own record lists a doubt. Its largest rise ends at a product far above its lowest. Its barrier is out of a deeper well, in which a ligand has passed to the surface.", "r²SCAN+rVV10": 0.02, "HSE06-D3(BJ)": -0.2, "rev-vdW-DF2": 0.05, "RPBE": 0.51, "ωB97M-V": -0.08}, {"member": "SiH₄(g) + H* → SiH₃* + H₂(g)", "note": "Its own record lists a doubt.", "r²SCAN+rVV10": -0.36, "HSE06-D3(BJ)": -0.46, "rev-vdW-DF2": -0.38, "RPBE": -0.13, "ωB97M-V": -0.32}, {"member": "Zn(C₂H₅)₂(g) + H* → ZnC₂H₅* + C₂H₆(g)", "r²SCAN+rVV10": -1.52, "HSE06-D3(BJ)": -1.55, "rev-vdW-DF2": -1.42, "RPBE": -1.14}], "agreement": {"margin": 0.03, "all methods but RPBE": {"on_each_member's_sign": {"agree": 8, "disagree": 2}, "on_each_pair's_order": {"agree": 42, "disagree": 2, "too_close_to_tell": 1}}, "all methods": {"on_each_member's_sign": {"agree": 7, "disagree": 3}, "on_each_pair's_order": {"agree": 39, "disagree": 4, "too_close_to_tell": 2}}, "HSE06-D3(BJ) against r²SCAN+rVV10": {"on_each_member's_sign": {"agree": 8, "disagree": 1, "too_close_to_tell": 1}, "on_each_pair's_order": {"agree": 42, "disagree": 1, "too_close_to_tell": 2}, "mean_difference": -0.14, "mean_absolute_difference_as_percent_of_the_mean_size": 17.2, "mean_absolute_difference_in_changes_between_members_as_percent_of_their_mean_size": 12.2}, "rev-vdW-DF2 against r²SCAN+rVV10": {"on_each_member's_sign": {"agree": 8, "disagree": 1, "too_close_to_tell": 1}, "on_each_pair's_order": {"agree": 43, "disagree": 1, "too_close_to_tell": 1}, "mean_difference": 0.045, "mean_absolute_difference_as_percent_of_the_mean_size": 8.7, "mean_absolute_difference_in_changes_between_members_as_percent_of_their_mean_size": 11.0}, "ωB97M-V against r²SCAN+rVV10": {"on_each_member's_sign": {"agree": 3, "disagree": 0, "too_close_to_tell": 1}, "on_each_pair's_order": {"agree": 6, "disagree": 0}, "mean_difference": 0.005, "mean_absolute_difference_as_percent_of_the_mean_size": 10.1, "mean_absolute_difference_in_changes_between_members_as_percent_of_their_mean_size": 12.1}, "RPBE against r²SCAN+rVV10": {"on_each_member's_sign": {"agree": 8, "disagree": 1, "too_close_to_tell": 1}, "on_each_pair's_order": {"agree": 40, "disagree": 2, "too_close_to_tell": 3}, "mean_difference": 0.508, "mean_absolute_difference_as_percent_of_the_mean_size": 62.6, "mean_absolute_difference_in_changes_between_members_as_percent_of_their_mean_size": 23.4}}}]}